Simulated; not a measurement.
{"material": "amorphous Bi₆₅Ta₂₂W₁₃ oxide", "nominal_atomic_percent": {"Bi": 22.3, "O": 65.69, "Ta": 7.55, "W": 4.46}, "how_its_cells_were_made": "The learned potential PET-MAD-S 1.6 cooled 6 melts of about 100 atoms (starting temperature 3500 to 4500 K) at 76 to 99 K/ps, with its pressure corrected to DFT's, to 45% of their starting temperature, and then to 300 K in a few ps. VASP, in r²SCAN+rVV10 without spin, then relaxed each glass's atoms and volume at 0 K. Springs kept the hot anions from pairing. So fast a quench leaves more disorder than a real glass has, and the composition may really crystallise or unmix.", "cell": "Number 5 of 6. One cell's values scatter about the glass's.", "atoms_in_the_cell": {"Bi": 22, "O": 65, "Ta": 8, "W": 4}, "structure": {"method": "A learned potential's quench, last relaxed in r²SCAN+rVV10 by our DFT code.", "cubic_cell_side_angstrom": 11.582, "positions_angstrom": {"Bi": [[8.38, 1.23, 8.88], [11.03, 4.3, 7.0], [7.83, 9.14, 7.48], [4.19, 1.62, 0.0], [2.83, 3.87, 5.92], [11.41, 2.52, 3.43], [5.02, 6.59, 0.78], [0.88, 7.29, 5.07], [8.82, 1.68, 0.9], [3.2, 9.57, 3.06], [0.84, 4.47, 10.59], [9.97, 9.79, 1.69], [3.61, 9.86, 6.29], [2.72, 10.15, 10.29], [5.62, 6.54, 5.9], [8.38, 5.99, 8.74], [0.52, 1.16, 7.78], [7.05, 9.74, 10.93], [6.84, 8.65, 3.7], [8.37, 6.2, 1.88], [8.62, 0.73, 4.73], [5.85, 3.43, 3.11]], "O": [[1.31, 1.17, 2.37], [6.52, 4.77, 9.33], [10.12, 11.36, 8.35], [1.39, 3.26, 7.33], [11.07, 7.77, 1.2], [6.42, 6.58, 2.81], [8.08, 11.18, 1.21], [1.49, 5.41, 0.81], [5.79, 9.37, 2.03], [3.23, 1.3, 6.98], [5.74, 11.39, 0.16], [0.31, 9.38, 9.47], [6.32, 1.66, 2.07], [4.54, 1.89, 4.57], [10.69, 5.69, 8.78], [2.73, 8.26, 5.11], [8.82, 5.6, 4.16], [10.58, 2.57, 8.17], [8.43, 8.37, 2.25], [7.49, 10.82, 9.15], [6.97, 6.48, 0.12], [1.98, 2.49, 4.48], [7.5, 7.04, 6.68], [2.29, 8.54, 0.31], [2.65, 0.03, 0.35], [9.79, 1.07, 3.03], [6.87, 8.17, 9.11], [4.26, 11.58, 2.58], [0.81, 10.03, 6.23], [7.3, 2.36, 10.75], [9.65, 8.13, 8.38], [4.73, 6.22, 7.84], [4.43, 3.63, 7.65], [11.48, 11.06, 0.37], [4.79, 9.55, 4.49], [7.58, 2.72, 4.21], [6.05, 1.19, 7.55], [0.7, 6.86, 10.45], [8.66, 4.49, 7.13], [4.77, 9.25, 10.38], [7.22, 11.07, 3.72], [9.47, 0.76, 10.63], [2.63, 4.82, 9.55], [11.06, 2.31, 0.82], [3.97, 0.5, 9.46], [2.43, 11.28, 4.32], [0.66, 0.58, 9.93], [5.44, 8.86, 7.11], [6.36, 4.61, 5.43], [9.93, 3.15, 5.21], [0.0, 0.98, 5.04], [7.29, 4.11, 1.53], [0.6, 9.77, 3.3], [1.43, 5.32, 5.22], [1.78, 7.27, 2.62], [10.0, 10.36, 4.8], [4.67, 2.84, 9.78], [5.04, 4.57, 11.5], [3.17, 8.72, 8.32], [0.79, 7.29, 7.28], [9.55, 9.57, 11.08], [4.51, 6.64, 10.2], [8.8, 4.8, 10.8], [2.02, 2.57, 11.27], [3.6, 2.53, 2.2]], "Ta": [[7.1, 4.2, 11.13], [4.48, 4.78, 9.34], [4.83, 8.05, 8.86], [11.43, 7.54, 8.82], [0.95, 1.16, 0.44], [6.18, 11.35, 2.02], [10.7, 10.76, 10.11], [8.28, 4.26, 5.26]], "W": [[4.49, 1.73, 8.15], [1.17, 7.25, 0.94], [3.19, 1.39, 3.54], [0.19, 10.75, 4.76]]}}, "density": {"method": "The volume that VASP's r²SCAN+rVV10 gave after the learned potential's quench.", "known_error": "It was 4% from the measured density (root mean square) in 45 oxide glasses and dense films.", "g_per_cm3": 8.36}, "thermal_conductivity": {"method": "Calculated by the harmonic theory of Allen and Feldman, in r²SCAN+rVV10 without spin, by our plane-wave PAW DFT code. That relaxed the cell's atoms again at its volume, to 0.003 eV/Å, and found its force constants by perturbation theory, at 500 eV and Γ. They were interpolated to 4×4×4 wavevectors, with the long-ranged forces of the Born charges. A mode's diffusivity sums its couplings to the others by the heat flux, and we gave that sum's delta function a Gaussian's standard deviation of 0.89 meV, which is four spacings of the lower half of the modes. The modes have Bose–Einstein statistics, and the structure is frozen at every temperature. Anharmonicity, the long free paths of sound waves, any electrons' heat and a film's interfaces are left out.", "known_error": "It usually reads low, and it failed its check on films. For about 55 bulk oxide glasses at room temperature, it gave a median 0.8 of the measured value, and 0.65 to 1.1 for eight in ten. About a quarter of those were measured as diffusivities, which we multiplied by our own heat capacities. For 19 oxide and nitride films the median was 0.8 too, but that range was 0.5 to 1.6, and it predicted the changes between one laboratory's films no better than assuming none. In–Zn and In–Ga–Zn oxides read 0.45 to 0.75, and no oxide of Hf or Zr could be checked. Other temperatures are nearly unchecked, and the cold values can be much lower still, as Si₃N₄'s was at 100 K.", "at_300_k_w_per_m_k": 0.515, "along_x_y_and_z_at_300_k_w_per_m_k": [0.519, 0.521, 0.506], "by_temperature_w_per_m_k": {"100 K": 0.272, "150 K": 0.364, "200 K": 0.432, "250 K": 0.481, "300 K": 0.515, "400 K": 0.558, "500 K": 0.582, "600 K": 0.596}}, "dielectric_response": {"method": "Perturbation theory in r²SCAN+rVV10 by our DFT code, on a shifted 2×2×2 mesh, with the ions' part from the harmonic modes at Γ. One soft mode can dominate that part in a cell.", "known_error": "These weren't themselves checked against measurements. In 356 oxide cells both constants were a median 2% above those of a method in VASP, whose static constant erred by about 25% against measured oxides. That one was 1.6 to 1.8 times too high for five of nine films with much La or Zr, and only 0.4 to 0.6 of the four highest measured constants, those of Nb₂O₅, SrTa₂O₆, LaLuO₃ and a bismuth borate.", "electronic_dielectric_constant": 4.93, "static_dielectric_constant": 34.6, "mean_born_charges_e": {"Bi": 4.31, "O": -2.53, "Ta": 5.92, "W": 5.57}}, "run_times": ["r²SCAN+rVV10 relaxation, perturbation theory with a field and Allen–Feldman sums in our DFT code (99 atoms): 865 s on 16 vCPUs (AMD EPYC)."]}